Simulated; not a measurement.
{"formula": "LaPdBr", "space_group": "P-3m1", "property": "refractive index and optical absorption", "method": {"name": "r²SCAN+rVV10 by independent particles, moved to HSE06's gap, without excitons, local fields, phonons or spin–orbit coupling", "program": "dft", "known_error": "In our tests on 54 crystals with direct gaps over 1.2 eV, it missed the refractive index measured below the gap by 3% on average, while Abbe numbers were about a quarter too high, and absorption near the edge was often only half the measured."}, "notes": ["Local fields would lower the index and the absorption most for light polarised perpendicular to its layers. In our tests on four layered semiconductors, that index less the one within the layers was 0.2 to 0.6 too high, so a large birefringence may be half the real one, and a small one many times too small or of the wrong sign. r²SCAN+rVV10 misplaces the f levels of La, so the transitions from or to them are unreliable.", "The onsets share the error of HSE06's gap. In our tests on nine compounds of Pd, Pt or Ir without moments, none an oxide, fluoride or chloride, HSE06 missed the measured gap by 0.3 eV on average, either way.", "Coordinates of k are in the reciprocal axes of the conventional cell."], "caution": "Some of these results are doubtful; see the notes after them.", "values": {"refractive_index_at_long_wavelengths": 3.74, "electronic_permittivity": 14.0, "refractive_index_at_589_nm": 1.93, "refractive_index_at_589_nm_by_polarisation": {"across c": 1.94, "along c": 2.3}, "birefringence_at_long_wavelengths": 0.972, "birefringence_at_589_nm": 0.351, "abbe_number": null, "onset_of_direct_absorption_at_1_per_μm_eV": 1.1, "onset_above_band_gap_eV": 0.11, "onset_of_direct_absorption_at_10_per_μm_eV": 1.13, "direct_absorption_at_589_nm_per_μm": 42, "efficiency_of_an_ideal_solar_cell_0.5_μm_thick_by_direct_absorption_percent": 28.5}, "structure": {"cell": {"a": 4.351, "c": 10.701}, "sites": [["La", "2c", 0, 0, 0.1861], ["Pd", "2d", "1/3", "2/3", 0.0405], ["Br", "2d", "1/3", "2/3", 0.6403]], "relaxed_in": "r²SCAN+rVV10", "starting_structure": "a calculated one from the Alexandria database"}, "ground_state": {"method": "r²SCAN+rVV10", "program": "dft", "energy_above_hull_meV_per_atom": 55, "magnetic_order": "none"}, "notes_on_the_results": {"notes": ["Every transition is moved up by 0.11 eV, which makes the least direct gap 1.10 eV, as in HSE06. The band gap in HSE06 is 0.99 eV, and without phonons nothing is absorbed between the two.", "The transition across r²SCAN+rVV10's least direct gap, at a point near k = (0, 0.31, 0.43), is weak: its Kane energy 2|p|²/m is 0.76 eV, as a mean over polarisations (1.1 across c and 0.05 along c). The first transition at that point whose mean Kane energy is 1 eV or more lies 1.96 eV higher. But absorption is strong just above that gap, so the transition across the least direct gap doesn't describe the edge.", "The polarisations' onsets lie close together: their spread, from where one reaches 1 per μm to where all do, is 0.06 eV.", "Up to 8 eV, the mean ε₂, smoothed by 0.1 eV, has peaks of 22 at 1.3 eV, 8.8 at 3.1 eV, 5.8 at 6.1 eV and 5.7 at 6.7 eV.", "Light of 589 nm lies above the direct gap, so the index there is the real part of a complex one, which we haven't tested and which can change fast with the wavelength. The mean index rises by 0.1298 from 656 to 486 nm, for an Abbe number of 6.9, which doesn't count, since the crystal absorbs at or near those wavelengths.", "Sunlight (AM1.5G) offers 48.7 mA/cm² above the band gap of 0.99 eV, of which a film 500 nm thick on a mirror, with no reflection at its front, absorbs 44.1 by direct transitions. With only the radiative loss of a perfect absorber with that gap, a film's efficiency would be 28.5%.", "The remaining notes are on the crystal's structure and ground state.", "In our tests on compounds of Rh, Ir, Pd, Pt or Au with oxygen or a halogen, so narrow a gap in r²SCAN+rVV10 was typically 45 to 65% narrower than HSE06's, which may itself be too wide."]}, "run_times": {"this_property": ["HSE06 single point with band energies (6 atoms, 72 k-points, bands at 3 k-points): 23 s on 16 vCPUs (Intel Xeon).", "HSE06 single point (6 atoms, 72 k-points): 30 s on 16 vCPUs (Intel Xeon).", "r²SCAN+rVV10 single point with independent-particle optics (6 atoms, 243 k-points, 102 bands, k·p interpolation between the k-points): 41 s on 4 vCPUs (Intel Xeon).", "r²SCAN+rVV10 single point with independent-particle optics (6 atoms, 243 k-points, 1 k-point for the optics, 45 empty bands): 13 s on 4 vCPUs (AMD EPYC).", "Together these used 18 vCPU-minutes."]}}